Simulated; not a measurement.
{"formula": "CaGe2", "space_group": "P6_3mc", "property": "surface energy and work function", "of": {"face": "(1 0 -1 0)", "termination": "half a plane of Ge, with CaGe at 1.15 Å beneath it as cut"}, "method": {"name": "r²SCAN on a slab", "program": "dft", "known_error": "In our r²SCAN tests, work functions were 0.2 eV too low on average and up to 0.7 (37 faces of 16 crystals), and five elements' mean surface energies within 21% of measurement; compounds' are untested."}, "notes": ["The surface stress is rough: in our test on one face of a metal, it went from 0.8 to 1.9 N/m with the mesh and the thickness.", "The cut leaves half of one plane on each side, and a face that ends in a whole plane can have very different values.", "The cut breaks 9.9 Ca–Ge (2.99 to 3.13 Å) and 4.9 Ge–Ge (2.54 Å) bonds per nm², for the two new faces together.", "The slab is bare and stoichiometric. A learned potential (PET-OMat) chose its cut and starting positions, from which r²SCAN relaxed it. A reconstruction may have been missed, and no other thickness was tried."], "values": {"surface_energy_J_per_m2": 0.77, "work_function_eV": 3.8, "tensile_surface_stress_averaged_over_directions_N_per_m": 0.6, "outer_atoms_move_out_from_slab_middle_A": {"Ge": -0.43}}, "structure": {"cell": {"a": 4.001, "c": 10.151}, "sites": [["Ca", "2b", "1/3", "2/3", 0], ["Ge", "2a", 0, 0, 0.2077], ["Ge", "2b", "1/3", "2/3", 0.3123]], "relaxed_in": "r²SCAN", "starting_structure": "a calculated one from the Materials Project", "slab": {"atoms": 30, "thickness_A": 17.3, "surface_cell": {"a": 4.0, "b": 10.15, "gamma": 90.0}}}, "ground_state": {"method": "r²SCAN", "program": "dft", "energy_above_hull_meV_per_atom": 0, "magnetic_order": "none"}, "run_times": {"this_property": ["The learned potential PET-OMat, first guess at the structure, which DFT may not use (6 atoms): 9 s on 4 vCPUs (AMD EPYC).", "The learned potential PET-OMat, screening and relaxations of candidate slabs, 3 runs (at most 112 atoms): from 24 s (1 face) to 3.1 min (12 faces) on 16 vCPUs, summing to 4.4 min.", "r²SCAN relaxation in a fixed cell, 5 runs (cell with vacuum): from 11 s (12 atoms, 81 k-points, 4 steps) to 3.4 min (60 atoms, 18 k-points, 7 steps) on 16 vCPUs (AMD EPYC), summing to 7.0 min.", "r²SCAN single point, 6 runs: from 25 s (12 atoms, 784 k-points) to 2.3 min (60 atoms, 42 k-points, cell with vacuum) on 16 vCPUs (AMD EPYC), summing to 7.5 min.", "r²SCAN single point, 4 runs: from 17 s (6 atoms, 1,372 k-points) to 90 s (6 atoms, 1,400 k-points) on 4 vCPUs (AMD EPYC), summing to 3.5 min.", "Together these used 5.3 vCPU-hours.", "These runs were for 5 cuts of its faces together."]}}